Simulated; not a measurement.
{"title": "HBr turning OH into H₂O, on bare monoclinic ZrO₂(-111) (after 1 HBr)", "sort": "an anion's removal by an acid", "process": "chemical etching, by neutral molecules or atoms in a vacuum, with no ions, light or solvent", "equation": "*Zr + *OH + HBr(g) → *Zr–Br + H₂O(g)", "notation": "A star marks an atom that is bound to the rest of the solid, a dot a dangling bond, and (g) one molecule or atom in the gas. A cation is written with every halogen that touches it, shared ones included, and without its other anions, so that isn't its valence.", "surface": "bare monoclinic ZrO₂(-111). The surface had already been through *Zr + *O + HBr(g) → *Zr–Br + *O–H. Each earlier step gave the lowest such product that a search found, whatever its barrier.", "molecules": ["HBr, hydrogen bromide"], "series": [{"series": "A molecule parts over two of the surface's atoms (the etchant: HBr; the proton's relay: none; the earlier steps: 1 × HBr on one anion; the atoms to which its halves are drawn: a cation and OH)", "what_changes": "the surface and its site", "here": "bare monoclinic ZrO₂(-111); Zr and OH"}, {"series": "A molecule parts over two of the surface's atoms (the etchant: HX; the proton's relay: none; the surface: bare monoclinic ZrO₂(-111); the earlier steps: 1 × HX on one O; the atoms to which its halves are drawn: Zr and OH)", "what_changes": "the halogen X", "here": "Br"}], "method": {"slab": "The slab was cut from the bulk crystal, with 3 trilayers, of which the lowest is held. Its back is bare and relaxed. For this record DFT relaxed all but the 36 held atoms of the slab's 110 (Zr₃₆HO₇₂Br), in a periodic cell of 11.97 by 12.18 Å at 114° (1.33 nm²) that is 25 Å high.", "dft": "Plane-wave PAW DFT, with a cutoff of 540 eV (around which the plane waves fade out), the Γ point alone, Gaussian smearing of 0.01 eV and a dipole correction. Each gas is one molecule in a box, at the same cutoff. Structures were converged on r²SCAN+rVV10's own forces, to 0.03 eV/Å unless a doubt says otherwise, by our optimiser, in which a learned potential only chooses the next point. Each energy is then a single point with a search for lower electronic states, magnetic ones included. The values in HSE06-D3(BJ), rev-vdW-DF2, RPBE and ωB97M-V are such single points on r²SCAN+rVV10's structures, and not those methods' own minima or saddles. RPBE has no dispersion term, so can put a state that dispersion binds, as it does a large adsorbed molecule, far too high.", "search": "Paths were searched with the potential PET-MAD (PET-MAD-S 1.6, learned from r²SCAN without spin), with D3(BJ) added. From 3 choices of reacting atoms it relaxed 97 poses with the bonds half made, tried to climb from 6 of them to saddles, and drove the bonds from 10 other starts, and found 11 paths, repeats included. The choices were of these sorts: over two bonded atoms; over two atoms that aren't bonded. One of the lowest paths was then tried in DFT. Each saddle has a negative curvature in DFT, and was followed down on both sides. A lower path, or another reaction altogether, may exist. Any barrier between the gas and the path's start wasn't searched for in DFT. Beside those counts, a second search from 23 new starts, with another learned potential, offered DFT two further paths. The path that is given came from it. The lowest product was also sought by a second search, from new starts. DFT also relaxed an adsorbed form that an earlier search had met on this surface, for this step or another. That gave the adsorbed complex. DFT also relaxed another form of the surface before the step, which a separate search for this surface's adsorbed forms had reached.", "zero_point_terms": "They are harmonic, from the vibrations of 11 atoms at and around the reacting bonds, with all the others held.", "warnings": "The optimiser's points go through the program's interface for dynamics, which can warn of a trajectory's energy whenever the search jumps to an unrelated structure. A real change of electronic state at a given structure shows against its single point, and is then listed as a doubt."}, "known_errors": ["This sort of step hasn't been checked against measurements. Where 17 saddles from the same search were set against experiments, mostly for small molecules on silicon and metals, r²SCAN+rVV10's energy from the gas was off by 0.38 eV on average (70% of their mean size), and too low in 16.", "In a random 44 steps with a whole barrier, a harder search from another seed moved that by a mean 0.04 eV (3%), and lowered no highest saddle by over 0.05 eV, but in two it found only a barrier 0.3 or 0.5 eV (5 or 48%) higher. Of eight with a partial or stray path, it lowered one by 1.05 eV (75% of those barriers' mean). Of 11 with no barrier, it gave a saddle in one. ", "Energies are electronic ones, extrapolated to no smearing, with no zero-point, thermal or entropy terms and no spin–orbit coupling. They hold for this slab and coverage, and the slab's size wasn't varied for this case.", "A surface that earlier steps prepared may not be in its lowest form. "], "doubts": ["Some of these results are doubtful; see the notes after them."], "reacting_bonds": {"mechanism_searched": "The molecule's Br goes to Zr. Its H goes to OH, which leaves as H₂O.", "site_and_mechanism": "over two bonded atoms", "bonds_to_form": ["Zr99–Br111", "O106–H112"], "bonds_to_break": ["Br111–H112"], "bonds_free_to_break_or_stay": ["O106–Zr82", "O106–Zr99"]}, "outcome": "One saddle was found on the path. The step's largest rise is from the path's end to the products apart. Once what leaves is taken away, Br111 moves by 2.6 Å and bonds to Zr82. No path with both motions was calculated, and one may rise higher.", "values": [{"quantity": "barrier", "definition": "The energy of the saddle less that of the adsorbed complex. The path itself starts 0.29 eV above the latter, and no barrier between those two was calculated.", "eV": {"r²SCAN+rVV10": 0.35, "HSE06-D3(BJ)": 0.36, "rev-vdW-DF2": 0.34, "RPBE": 0.29, "ωB97M-V": 0.27}, "agreement": "The slab's 4 methods with dispersion span 0.09 eV, or 26% of r²SCAN+rVV10's value.", "zero_point_term_to_add_eV": {"r²SCAN+rVV10": 0.02}}, {"quantity": "saddle's energy from the gas", "definition": "The energy of the saddle less that of the reactants apart. It's negative where the saddle lies below the gas's level.", "eV": {"r²SCAN+rVV10": -0.38, "HSE06-D3(BJ)": -0.42, "rev-vdW-DF2": -0.3, "RPBE": 0.11, "ωB97M-V": -0.31}, "agreement": "The slab's 4 methods with dispersion agree on the sign, and span 0.12 eV, or 32% of r²SCAN+rVV10's value. RPBE, without dispersion, has the opposite sign to r²SCAN+rVV10.", "zero_point_term_to_add_eV": {"r²SCAN+rVV10": 0.04}}, {"quantity": "reverse barrier", "definition": "The energy of the saddle less that of the path's end.", "eV": {"r²SCAN+rVV10": 0.49, "HSE06-D3(BJ)": 0.56, "rev-vdW-DF2": 0.39, "RPBE": 0.32, "ωB97M-V": 0.49}, "agreement": "The slab's 4 methods with dispersion span 0.17 eV, or 35% of r²SCAN+rVV10's value.", "zero_point_term_to_add_eV": {"r²SCAN+rVV10": -0.13}}, {"quantity": "largest rise", "definition": "Each method's own largest rise from one state to a later one, between the reactants and the products, among the states that it calculated. In r²SCAN+rVV10 it's from the path's end to the products apart.", "eV": {"r²SCAN+rVV10": 0.54, "HSE06-D3(BJ)": 0.43, "rev-vdW-DF2": 0.42, "RPBE": 0.29, "ωB97M-V": 0.47}, "agreement": "The slab's 4 methods with dispersion span 0.12 eV, or 22% of r²SCAN+rVV10's value.", "zero_point_term_to_add_eV": {"r²SCAN+rVV10": -0.1}}, {"quantity": "adsorption energy", "definition": "The energy of the adsorbed complex less that of the reactants apart. It's negative where the gas binds, before it reacts. Only places near the reacting sites were searched.", "eV": {"r²SCAN+rVV10": -0.73, "HSE06-D3(BJ)": -0.78, "rev-vdW-DF2": -0.64, "RPBE": -0.18, "ωB97M-V": -0.58}, "agreement": "The slab's 4 methods with dispersion agree on the sign, and span 0.20 eV, or 27% of r²SCAN+rVV10's value. RPBE, without dispersion, has the same sign as r²SCAN+rVV10.", "zero_point_term_to_add_eV": {"r²SCAN+rVV10": 0.02}}, {"quantity": "reaction energy", "definition": "The energy of the products apart less that of the reactants apart. It's negative where the step releases energy. The surface after was relaxed from this path's end, and may not be in its lowest form.", "eV": {"r²SCAN+rVV10": -0.33, "HSE06-D3(BJ)": -0.55, "rev-vdW-DF2": -0.27, "RPBE": -0.21, "ωB97M-V": -0.33}, "agreement": "The slab's 4 methods with dispersion agree on the sign, and span 0.28 eV, or 85% of r²SCAN+rVV10's value. RPBE, without dispersion, has the same sign as r²SCAN+rVV10.", "zero_point_term_to_add_eV": {"r²SCAN+rVV10": 0.07}}, {"quantity": "reaction energy to the lowest product found"}, {"quantity": "reaction energy before anything leaves", "definition": "The energy of the path's end less that of the reactants apart.", "eV": {"r²SCAN+rVV10": -0.87, "HSE06-D3(BJ)": -0.98, "rev-vdW-DF2": -0.7, "RPBE": -0.21, "ωB97M-V": -0.8}, "agreement": "The slab's 4 methods with dispersion agree on the sign, and span 0.28 eV, or 32% of r²SCAN+rVV10's value. RPBE, without dispersion, has the same sign as r²SCAN+rVV10.", "zero_point_term_to_add_eV": {"r²SCAN+rVV10": 0.17}}, {"quantity": "desorption energy of what leaves", "definition": "The energy of the products apart less that of the path's end. It includes the surface's relaxation afterwards, and no barrier to it was searched for.", "eV": {"r²SCAN+rVV10": 0.54, "HSE06-D3(BJ)": 0.43, "rev-vdW-DF2": 0.42, "RPBE": 0.0, "ωB97M-V": 0.47}, "agreement": "The slab's 4 methods with dispersion agree on the sign, and span 0.12 eV, or 22% of r²SCAN+rVV10's value.", "zero_point_term_to_add_eV": {"r²SCAN+rVV10": -0.1}}, {"quantity": "reaction energy, from a lower form of the surface", "definition": "The reaction energy to the lowest product found, but counted from another form of the surface before the step, which lies 0.10 eV lower in r²SCAN+rVV10 (with Zr90–Br109 formed, and Zr88–Br109 and Zr98–Br109 parted). This case's series take this value.", "eV": {"r²SCAN+rVV10": -0.29, "HSE06-D3(BJ)": -0.5, "rev-vdW-DF2": -0.23, "RPBE": -0.15, "ωB97M-V": -0.29}, "agreement": "The slab's 4 methods with dispersion agree on the sign, and span 0.27 eV, or 93% of r²SCAN+rVV10's value. RPBE, without dispersion, has the same sign as r²SCAN+rVV10."}], "rate_constants": {"about": "log₁₀ of rates in s⁻¹ over one saddle at one site, by harmonic transition-state theory. Each takes its method's energies, and r²SCAN+rVV10's quantum vibrations of the atoms that the zero-point terms cover, with those under 50 cm⁻¹ raised to that. The spread is that of the methods with dispersion. It isn't the whole error, since tunnelling, other paths, anharmonic motion and the other atoms' entropy are left out. None is given where a barrier is too low for the theory, or from a molecule that the method binds by under 3kT. They haven't been checked against measurements, and aren't rates of growth or etching.", "tables": [{"of": "From the gas over the saddle. It's for a free site and an ideal gas at 1 Torr, and holds while adsorbed molecules mostly desorb again. None is given where they would mostly fill the site.", "rates": [{"celsius": 600, "log10_per_second": {"r²SCAN+rVV10": null, "HSE06-D3(BJ)": null, "rev-vdW-DF2": 4.2, "RPBE": 1.8, "ωB97M-V": 4.2}}]}, {"of": "From the adsorbed complex over the saddle. The molecule can desorb instead, so this doesn't rank gases by how readily they react. Another stretch of the step rises by more than this barrier, so the whole step can be slower.", "rates": [{"celsius": 25, "log10_per_second": {"r²SCAN+rVV10": 6.6, "HSE06-D3(BJ)": 6.4, "rev-vdW-DF2": 6.8, "RPBE": 7.6, "ωB97M-V": 7.9}, "spread_in_decades": 1.5}, {"celsius": 250, "log10_per_second": {"r²SCAN+rVV10": 9.4, "HSE06-D3(BJ)": 9.2, "rev-vdW-DF2": 9.5, "RPBE": 9.9, "ωB97M-V": 10.1}, "spread_in_decades": 0.9}, {"celsius": 600, "log10_per_second": {"r²SCAN+rVV10": 10.8, "HSE06-D3(BJ)": 10.8, "rev-vdW-DF2": 10.9, "RPBE": null, "ωB97M-V": 11.3}, "spread_in_decades": 0.5}]}, {"of": "Backwards from the path's end over the saddle. The molecule can desorb instead, so this doesn't rank gases by how readily they react.", "rates": [{"celsius": 25, "log10_per_second": {"r²SCAN+rVV10": 6.5, "HSE06-D3(BJ)": 5.3, "rev-vdW-DF2": 8.1, "RPBE": null, "ωB97M-V": 6.4}, "spread_in_decades": 2.8}, {"celsius": 250, "log10_per_second": {"r²SCAN+rVV10": 9.2, "HSE06-D3(BJ)": 8.5, "rev-vdW-DF2": 10.1, "RPBE": null, "ωB97M-V": 9.1}, "spread_in_decades": 1.6}, {"celsius": 600, "log10_per_second": {"r²SCAN+rVV10": 10.6, "HSE06-D3(BJ)": 10.2, "rev-vdW-DF2": 11.2, "RPBE": null, "ωB97M-V": 10.6}, "spread_in_decades": 1.0}]}]}, "notes": ["In the potential, 8 of the 11 paths that were found reached the product with no saddle.", "DFT's first path had no barrier, and ended on the surface, before anything left, at -0.99 eV from the reactants apart in r²SCAN+rVV10. It then tried the proposed paths whose products the potential put lower. This record gives the second path. The first's reaction energy, with any further reactions, is +1.10 eV."], "states": {"about": "All of these are r²SCAN+rVV10's, unless a key names another method. An atom's number is its place in the cell, and a bonded neighbour is any atom within about 1.3 times the sum of the covalent radii, which at a saddle can be a mere contact. Energies count from the surface before the step, with any arriving gas far away. An imaginary wavenumber is from DFT's curvature along a direction that the optimiser's model gave, so its size is a lower limit. Stiff vibrations are the harmonic ones above 1300 cm⁻¹, of the atoms around the reacting bonds alone. A slab's gap and edges are those of the whole thin slab at its k-points, surface states and underside included, so they aren't the material's own. Where a molecule has no bound empty level, its LUMO is a state of its box. The dipole is the whole cell's, and is positive where its positive end is on top.", "in_order": [{"state": "the surface before the step", "is": "a minimum", "lengths_Å": {"O106–Zr82": 2.21, "O106–Zr99": 2.18}, "stiff_vibrations_per_cm": [3822], "bonded_neighbours_Å": {"Zr82": "O85 2.06, O103 2.08, O64 2.19, O79 2.19, O76 2.19, O106 2.21, O75 2.24", "Zr99": "O75 1.99, O96 2.13, O78 2.13, O105 2.17, O106 2.18, O102 2.23", "O106": "H110 0.96, Zr99 2.18, Zr82 2.21"}, "bader_charges_e": {"Zr82": 2.68, "Zr99": 2.68, "O106": -1.28}, "gap_eV": {"r²SCAN+rVV10": 3.74, "HSE06-D3(BJ)": 4.67}, "band_edges_from_the_vacuum_eV": {"r²SCAN+rVV10": {"highest_filled": -6.62, "lowest_empty": -2.88}, "HSE06-D3(BJ)": {"highest_filled": -7.15, "lowest_empty": -2.48}}, "dipole_e_Å": -0.11}, {"state": "the arriving gas", "is": "a molecule of HBr", "lengths_Å": {"Br111–H112": 1.42}, "stiff_vibrations_per_cm": [2637], "bonded_neighbours_Å": {"Br111": "H112 1.42", "H112": "Br111 1.42"}, "bader_charges_e": {"Br111": -0.13, "H112": 0.13}, "homo_lumo_gap_eV": {"r²SCAN+rVV10": 6.8, "HSE06-D3(BJ)": 7.31}}, {"state": "the adsorbed complex", "is": "a minimum off the path, the lowest that was found with the gas whole, which may lie at another site", "energy_eV": -0.73, "lengths_Å": {"Br111–H112": 1.55, "Br111–Zr93": 2.94, "H112–Br109": 1.9}, "stiff_vibrations_per_cm": [1483, 3818], "bonded_neighbours_Å": {"Zr93": "O86 2.07, O72 2.08, O105 2.12, O96 2.21, O81 2.24, O100 2.27, Br111 2.94", "Br109": "Zr88 2.82", "Br111": "H112 1.55, Zr93 2.94", "H112": "Br111 1.55"}, "bader_charges_e": {"Zr93": 2.65, "Br109": -0.6, "Br111": -0.38, "H112": 0.27, "sum over the atoms from the gas": -0.1}, "gap_eV": {"r²SCAN+rVV10": 4.07, "HSE06-D3(BJ)": 4.98}, "dipole_e_Å": -0.16, "other_bonds_since_the_reactants": "Zr93–Br111 formed"}, {"state": "the path's start", "is": "a minimum", "energy_eV": -0.44, "lengths_Å": {"Zr99–Br111": 3.06, "O106–H112": 3.16, "Br111–H112": 1.42, "O106–Zr82": 2.19, "O106–Zr99": 2.2}}, {"state": "the saddle", "is": "a saddle", "energy_eV": -0.38, "lengths_Å": {"Zr99–Br111": 3.12, "O106–H112": 1.78, "Br111–H112": 1.47, "O106–Zr82": 2.23, "O106–Zr99": 2.28}, "angles_deg": {"H112–Br111–Zr99": 62, "O106–Zr99–Br111": 67, "Br111–H112–O106": 140, "Zr82–O106–H112": 155, "Zr99–O106–H112": 84}, "imaginary_wavenumber_per_cm": 64, "stiff_vibrations_per_cm": [2115, 3770], "bonded_neighbours_Å": {"Zr82": "O85 2.06, O103 2.08, O64 2.18, O76 2.18, O79 2.19, O106 2.23, O75 2.23", "Zr99": "O75 2.02, O78 2.12, O96 2.12, O105 2.16, O102 2.24, O106 2.28, Br111 3.12", "O106": "H110 0.97, Zr82 2.23, Zr99 2.28", "Br111": "H112 1.47, Zr99 3.12", "H112": "Br111 1.47"}, "bader_charges_e": {"Zr82": 2.67, "Zr99": 2.67, "O106": -1.26, "Br111": -0.26, "H112": 0.26}, "gap_eV": {"r²SCAN+rVV10": 3.73, "HSE06-D3(BJ)": 4.66}, "dipole_e_Å": -0.15}, {"state": "the path's end", "is": "a minimum", "energy_eV": -0.87, "lengths_Å": {"Zr99–Br111": 2.7, "O106–H112": 0.98, "Br111–H112": 2.4, "O106–Zr82": 2.35, "O106–Zr99": 2.55}, "stiff_vibrations_per_cm": [1620, 3483, 3693], "bonded_neighbours_Å": {"Zr82": "O85 2.07, O103 2.09, O76 2.14, O64 2.14, O75 2.18, O79 2.18, O106 2.35", "Zr99": "O78 2.09, O75 2.10, O96 2.12, O105 2.13, O102 2.28, O106 2.55, Br111 2.70", "O106": "H110 0.97, H112 0.98, Zr82 2.35, Zr99 2.55", "Br111": "Zr99 2.70", "H112": "O106 0.98"}, "bader_charges_e": {"Zr82": 2.66, "Zr99": 2.61, "O106": -1.26, "Br111": -0.67, "H112": 0.64}, "gap_eV": {"r²SCAN+rVV10": 3.69, "HSE06-D3(BJ)": 4.61}, "dipole_e_Å": -0.42}, {"state": "the surface after the step", "is": "a minimum", "lengths_Å": {"Zr99–Br111": 2.73}, "bonded_neighbours_Å": {"Zr82": "O85 2.06, O103 2.07, O76 2.15, O64 2.16, O79 2.18, O75 2.22, Br111 2.87", "Zr99": "O75 2.00, O78 2.09, O96 2.11, O105 2.15, O102 2.24, Br111 2.73", "Br111": "Zr99 2.73, Zr82 2.87"}, "bader_charges_e": {"Zr82": 2.62, "Zr99": 2.62, "Br111": -0.66}, "gap_eV": {"r²SCAN+rVV10": 3.68, "HSE06-D3(BJ)": 4.61}, "band_edges_from_the_vacuum_eV": {"r²SCAN+rVV10": {"highest_filled": -6.89, "lowest_empty": -3.21}, "HSE06-D3(BJ)": {"highest_filled": -7.42, "lowest_empty": -2.82}}, "dipole_e_Å": -0.35, "other_bonds_since_the_reactants": "Zr82–Br111 formed"}, {"state": "the leaving gas", "is": "a molecule of H₂O", "lengths_Å": {"O106–H112": 0.96}, "stiff_vibrations_per_cm": [1642, 3809, 3912], "bonded_neighbours_Å": {"O106": "H112 0.96, H110 0.96", "H112": "O106 0.96"}, "bader_charges_e": {"O106": -1.13, "H112": 0.57}, "homo_lumo_gap_eV": {"r²SCAN+rVV10": 7.22, "HSE06-D3(BJ)": 7.97}}]}, "structures": {"about": "Positions in Å of the reacting groups and the atoms that hold them, with the vacuum along +z. The minima and saddles are r²SCAN+rVV10's. The slab is periodic in its plane, so two bonded atoms may be printed a cell apart.", "the path's start": "O64 1.78 1.89 11.09; O75 -0.25 2.76 12.38; O76 2.61 -0.04 12.63; O78 -3.01 3.64 12.65; O79 2.43 3.76 12.88; Zr82 1.55 1.78 13.26; O85 0.27 0.22 13.69; O96 0.11 5.24 13.91; Zr99 -1.26 3.63 13.89; O102 -2.37 1.68 14.26; O103 3.31 1.74 14.36; O105 -2.35 5.49 14.30; O106 0.42 2.66 14.92; H110 0.90 3.21 15.56; Br111 -2.11 3.81 16.82; H112 -1.76 2.48 17.20", "the saddle": "O64 1.78 1.88 11.09; O75 -0.25 2.76 12.38; O76 2.60 -0.04 12.63; O78 -3.01 3.64 12.64; O79 2.42 3.75 12.89; Zr82 1.55 1.77 13.25; O85 0.28 0.22 13.72; O96 0.12 5.22 13.93; Zr99 -1.29 3.63 13.88; O102 -2.35 1.69 14.24; O103 3.32 1.73 14.35; O105 -2.35 5.47 14.29; O106 0.46 2.67 14.97; H110 0.98 3.36 15.39; Br111 -1.71 3.47 16.97; H112 -0.64 2.65 16.36", "the path's end": "O64 1.80 1.88 11.07; O75 -0.23 2.69 12.46; O76 2.60 -0.06 12.61; O78 -3.03 3.65 12.67; O79 2.41 3.73 12.89; Zr82 1.59 1.73 13.19; O85 0.31 0.24 13.83; O96 0.13 5.18 13.95; Zr99 -1.37 3.67 13.93; O102 -2.34 1.63 14.15; O103 3.33 1.71 14.33; O105 -2.36 5.53 14.23; O106 0.67 2.70 15.12; H110 0.96 3.55 15.49; Br111 -1.80 3.51 16.59; H112 0.13 2.30 15.83"}, "notes_on_the_results": {"doubts": ["In the adsorbed complex, from which the barrier counts, the gas is bonded to Zr93 and not to the reacting site. It binds there by 0.73 eV in r²SCAN+rVV10, so much of that value may be its release, and not the reaction's own barrier."]}, "run_times": ["search for the lowest product with the learned potential PET-MAD and D3(BJ), 2 runs (110 to 112 atoms): 361 to 371 s each on 16 vCPUs (AMD EPYC).", "r²SCAN+rVV10 relaxation, with the learned potential PET-MAD choosing the steps, 15 runs (108 to 112 atoms): 37 to 112 s each on 16 vCPUs (AMD EPYC, AMD EPYC 9755, Intel Xeon, Intel Xeon 6975P-C).", "r²SCAN+rVV10 single point, with a search for lower electronic states, 20 runs (108 to 112 atoms): 70 to 226 s each on 16 vCPUs (AMD EPYC, AMD EPYC 9755, AMD EPYC 9R45, Intel Xeon, Intel Xeon 6975P-C).", "r²SCAN+rVV10 relaxation of a molecule in the DFT code, with the learned potential PET-MAD choosing the steps, 3 runs (2 to 3 atoms): 13 to 24 s each on 8 vCPUs (AMD EPYC, AMD EPYC 9755, Intel Xeon).", "r²SCAN+rVV10 single point of a molecule in the DFT code, with a search for lower electronic states, 3 runs (2 to 3 atoms): 16 to 59 s each on 8 vCPUs (AMD EPYC, AMD EPYC 9755, Intel Xeon).", "relaxations with the learned potential PET-MAD and D3(BJ), 2 runs (109 to 110 atoms): 260 to 288 s each on 8 vCPUs (AMD EPYC).", "search for the step's paths with the learned potential PET-MAD and D3(BJ) (112 atoms): 3,826 s on 16 vCPUs (AMD EPYC).", "starts for a second search with the learned potential PET-MAD and D3(BJ) (112 atoms): 286 s on 8 vCPUs (AMD EPYC).", "searches for saddles and their ends with a learned potential, and not DFT (112 atoms): 17 s on one shared H100.", "single points on a second search's paths with the learned potential PET-MAD and D3(BJ) (112 atoms): 181 s on 4 vCPUs (Intel Xeon).", "r²SCAN+rVV10 search for saddles and their ends in the DFT code, with the learned potential PET-MAD choosing the steps, 2 runs (112 atoms): 195 to 458 s each on 16 vCPUs (Intel Xeon).", "first guesses at the step's saddles with the learned potential PET-MAD and D3(BJ) (112 atoms): 317 s on 16 vCPUs (AMD EPYC).", "relaxations with a learned potential, and not DFT (109 atoms): 10 s on one shared H100.", "checks of the proposed structures with the learned potential PET-MAD and D3(BJ) (112 atoms): 53 s on 8 vCPUs (AMD EPYC).", "rev-vdW-DF2 single point, with a search for lower electronic states, 3 runs (109 to 110 atoms): 68 to 145 s each on 16 vCPUs (AMD EPYC 9755, Intel Xeon Platinum 8259CL).", "RPBE single point, with a search for lower electronic states, 3 runs (109 to 110 atoms): 44 to 67 s each on 16 vCPUs (AMD EPYC 9755, Intel Xeon 6975P-C).", "HSE06-D3(BJ) single point, with a search for lower electronic states, 2 runs (109 to 110 atoms): 16 to 20 s each on one H100.", "ωB97M-V single point, with a search for lower electronic states, 2 runs (109 to 110 atoms): 46 to 49 s each on one H100.", "rev-vdW-DF2 single point of a molecule in the DFT code, with a search for lower electronic states, 3 runs (2 to 3 atoms): 11 to 38 s each on 8 vCPUs (AMD EPYC, Intel Xeon).", "RPBE single point of a molecule in the DFT code, with a search for lower electronic states, 3 runs (2 to 3 atoms): 6 to 23 s each on 8 vCPUs (AMD EPYC, Intel Xeon).", "HSE06-D3(BJ) single point of a molecule in the DFT code, with a search for lower electronic states, 3 runs (2 to 3 atoms): 13 to 44 s each on 8 vCPUs (AMD EPYC, Intel Xeon).", "ωB97M-V single point of a molecule in the DFT code, with a search for lower electronic states, 3 runs (2 to 3 atoms): 33 to 119 s each on 8 vCPUs (AMD EPYC, AMD EPYC 9755, Intel Xeon).", "HSE06-D3(BJ) single point, with a search for lower electronic states (110 atoms): 630 s on 16 vCPUs (AMD EPYC 9755).", "ωB97M-V single point, with a search for lower electronic states (110 atoms): 1,854 s on 16 vCPUs (Intel Xeon).", "rev-vdW-DF2 single points on 3 structures in the DFT code, with a search for lower electronic states (112 atoms): 279 s on 16 vCPUs (AMD EPYC 9755).", "RPBE single points on 3 structures in the DFT code, with a search for lower electronic states (112 atoms): 182 s on 16 vCPUs (AMD EPYC 9755).", "HSE06-D3(BJ) single points on 3 structures in the DFT code, with a search for lower electronic states (112 atoms): 53 s on one H100.", "ωB97M-V single points on 3 structures in the DFT code, with a search for lower electronic states (112 atoms): 123 s on one H100.", "r²SCAN+rVV10 force constants by finite differences in the DFT code, 9 runs (109 to 112 atoms): 351 to 1,934 s each on 16 vCPUs (AMD EPYC, AMD EPYC 9755, Intel Xeon).", "r²SCAN+rVV10 force constants by finite differences in the DFT code, 3 runs (2 to 3 atoms): 20 to 137 s each on 8 vCPUs (AMD EPYC, Intel Xeon).", "rev-vdW-DF2 single points on 4 structures in the DFT code, with a search for lower electronic states (112 atoms): 309 s on 16 vCPUs (AMD EPYC 9755).", "RPBE single points on 4 structures in the DFT code, with a search for lower electronic states (112 atoms): 239 s on 16 vCPUs (AMD EPYC 9755).", "HSE06-D3(BJ) single points on 4 structures in the DFT code, with a search for lower electronic states (112 atoms): 61 s on one H100.", "ωB97M-V single points on 4 structures in the DFT code, with a search for lower electronic states (112 atoms): 224 s on one H100."]}